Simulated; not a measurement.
{"step": "COH* → OH* + C*", "face": "NbSi₂(10-12)", "about": "Part of a network of reactions for the thermal atomic layer deposition of NbSi2 on itself. The slab was cut from the crystal at rev-vdW-DF2's lattice (a = 4.810, c = 6.607 Å), and is 7.6 Å thick, with its lowest 52% of atoms held and Si outermost. In rev-vdW-DF2 it had the lowest surface energy, by only 1 to 3%, of 24 endings of 6 low-index faces that aren't polar, each in its smallest cell, at chemical potentials midway between those of the film's equilibria with its two neighbouring solids. In rev-vdW-DF2's tests of this slab with Cl, CO and an adatom, a finer k-mesh than the energies' moved an energy of adsorption by up to 0.006 eV (0.5%), a wider cell (where the site was the same) by 0.01 eV (1.0%), and more held layers by 0.03 eV (2.5%), where the percentages are of those energies' mean size.", "method": "Plane-wave PAW DFT in our DFT code. rev-vdW-DF2 made the structures and vibrations, from starts that learned potentials proposed, and r²SCAN+rVV10, optB88-vdW and RPBE are single points on those structures. optB88-vdW is close kin to rev-vdW-DF2, so their agreement shows little, and RPBE has no dispersion, so it binds large fragments too weakly. A star marks what is adsorbed. Each fragment is alone in its cell on a clean face, where a film that grows is crowded and rough. Energies are electronic, with no zero-point energy unless they say so. The slab is Nb27Si60, with its lowest 45 atoms held, in a cell of 1.53 nm² by 22.5 Å, with a dipole correction. Its k-mesh is 2×2 shifted for structures and 3×3 shifted for energies, which are extrapolated from a Gaussian smearing of 0.2 eV. Each energy had a search for lower electronic states. rev-vdW-DF2's also tested for a magnet, and the other methods have spin only where it found one. Wavenumbers are with the slab held still, so by the reduced mass the stretch of a bond to one of its atoms is too low, by up to about half where that atom is much the lighter. Reactants and products are each at their lowest found, and apart, from runs that aren't among those timed here. Atoms count as bonded within 1.22 times the sum of their covalent radii plus 0.1 Å, and hollows of different stacking aren't told apart.", "search": "The learned potential PET-MAD began 18 scans and 40 guesses with the bonds half made, and refined the lowest, which it also tried at 24 other places. Another learned potential climbed from 32 copies of the lowest tops. DFT tried 2 of the lowest paths, and a lower one may exist. Moves between sites and conformers are taken to be faster than the step. One calculator jumped between all these structures, which is the likely cause of any warning on its trajectory's energy.", "known_errors": ["Against 15 barriers of small molecules on Ru, Rh, Ir and NiAl, derived from measurements (three are those of functionals that match molecular beams, one of them RPBE), the mean absolute error was 0.41 eV (46% of the mean size) in rev-vdW-DF2, 0.50 (55%) in r²SCAN+rVV10, 0.35 (39%) in optB88-vdW and 0.16 (18%) in RPBE. On average rev-vdW-DF2 put the 7 from the gas 0.56 eV (77%) too low, the 5 splittings on the surface 0.29 eV (31%) too low and the 3 recombinations 0.28 eV (22%) too high. In rev-vdW-DF2, 29 differences between them of over 0.2 eV (0.87 on average) were 58% off, and 86% had the right sign. So rev-vdW-DF2 missed our pass mark (0.2 eV and 25%, with differences under 50% off and 85% right in sign). RPBE met it. Trends between faces are barely tested. No measured case had a halogen, a precursor or a large ligand, or was on Mo or a silicide.", "A random 162 steps were searched again on PET-MAD alone, about three times as hard and from another seed. In rev-vdW-DF2 its top was over 0.1 eV lower (about 14% of a typical barrier) in 24, and that much higher in 11. Only 10 of the lower ones were converged saddles that lead to the products, and those were at most 0.5 eV lower.", "As a test of the program alone, VASP made r²SCAN+rVV10 single points on the same structures for 1099 steps of smaller fragments without spin. Its barriers differed from our DFT code's by a mean 0.004 eV (0.6% of their mean size), and by at most 0.03."], "outcome": "The top is a saddle that was converged on DFT's forces, with a negative curvature along its mode. DFT relaxations from its two sides gave the structures before and after it. Those could stop at 0.05 eV/Å, so either may be a shelf and no true minimum.", "top_above_the_reactants_eV": {"rev-vdW-DF2": 0.61, "r²SCAN+rVV10": 0.7, "optB88-vdW": 0.57, "RPBE": 0.69, "range": "0.13 eV, 20% of their mean size (0.13 eV without RPBE)"}, "reaction_energy_eV": {"rev-vdW-DF2": -1.31, "r²SCAN+rVV10": -1.38, "optB88-vdW": -1.35, "RPBE": -1.1, "range": "0.28 eV, 22% of their mean size (0.07 eV without RPBE)", "signs": "agree"}, "rates": {"about": "By transition-state theory, at kT/h over the highest in free energy of the top and the two sides, with no tunnelling, diffusion or count of equivalent paths. Where two fragments meet, a constant is per site, and is to be multiplied by both coverages. The adsorbate's atoms vibrate harmonically on a rigid slab, with imaginary modes and those under 50 cm⁻¹ raised to that, which understates the entropy of what is loosely bound.", "°C": [200, 300, 400], "forward": {"rev-vdW-DF2_zero_point_change_to_the_top_eV": -0.04, "rev-vdW-DF2_prefactor_over_the_top_at_300_°C_per_s": "3.2e+12", "log10_rate_constant_per_s": {"rev-vdW-DF2": [6.4, 7.5, 8.3], "r²SCAN+rVV10": [5.4, 6.7, 7.6], "optB88-vdW": [6.8, 7.8, 8.6], "RPBE": [5.6, 6.8, 7.7], "range": [1.4, 1.1, 1.0], "range_without_RPBE": [1.4, 1.1, 1.0]}}, "backward": {"rev-vdW-DF2_zero_point_change_to_the_top_eV": -0.01, "rev-vdW-DF2_prefactor_over_the_top_at_300_°C_per_s": "5.8e+12", "log10_rate_constant_per_s": {"rev-vdW-DF2": [-7.6, -4.0, -1.5], "r²SCAN+rVV10": [-9.3, -5.4, -2.7], "optB88-vdW": [-7.6, -4.0, -1.5], "RPBE": [-6.3, -2.9, -0.6], "range": [3.0, 2.5, 2.1], "range_without_RPBE": [1.7, 1.4, 1.2]}}}, "in_rev-vdW-DF2": {"apart": {"COH*": "C to 1 Nb and 2 Si", "C*": "C to 3 Nb and 3 Si", "OH*": "O to 1 Nb and 1 Si"}, "along_the_path": {"before": {"eV_against_the_top_on_the_structures_mesh": -0.47, "parting_C1–O2_Å": 1.42, "bonded": "C to 1 Nb and 2 Si"}, "top": {"eV_against_the_top_on_the_structures_mesh": 0.0, "parting_C1–O2_Å": 1.89, "bonded": "C to 1 Nb and 2 Si; O to 1 Si"}, "after": {"eV_against_the_top_on_the_structures_mesh": -1.33, "parting_C1–O2_Å": 3.23, "bonded": "C to 1 Nb and 2 Si; O to 1 Nb and 1 Si"}}, "at_the_top": {"bonds_to_the_slab_Å": {"C1–Si(s)": [1.84, 1.9], "C1–Nb(s)": [2.17], "O2–Si(s)": [1.83]}, "own_bonds_Å": {"O2–H3": 0.98}, "bader_charge_e": -2.19, "bader_charges_e": {"C1": -1.58, "O2": -1.16, "H3": 0.56}, "work_function_eV": {"clean": 4.98, "with_it": 4.8}, "d_band_centre_of_the_bonded_atoms_when_clean_eV": 0.59, "largest_move_of_a_slab_atom_Å": 0.53, "wavenumbers_cm-1": "382i 164 370 449 452 596 686 858 3532", "structure_Å": "C1 0.00 0.00 0.15; O2 0.96 -1.23 1.21; H3 0.35 -1.88 1.63; Nb(s) 1.20 0.41 -1.62; Si(s) -1.45 -0.81 -0.64; Si(s) -0.23 1.89 0.18; Si(s) 1.80 -1.80 -0.31"}}, "run_times": ["a search for a fragment's poses with the learned potential PET-MAD (90 atoms): 126 s on 16 vCPUs (AMD EPYC).", "a search for a step's saddles with the learned potential PET-MAD (90 atoms): 947 s on 16 vCPUs (AMD EPYC).", "rev-vdW-DF2 search for a saddle and its ends in our DFT code, with the learned potential PET-MAD choosing the steps (90 atoms): 496 s on 16 vCPUs (AMD EPYC).", "rev-vdW-DF2 relaxation of a slab in our DFT code (87 atoms): 33 s on 16 vCPUs (AMD EPYC).", "rev-vdW-DF2 single point on a slab in our DFT code, with a search for lower electronic states, 3 runs (87 to 90 atoms): 16 to 417 s each on 16 vCPUs (AMD EPYC, Intel Xeon).", "r²SCAN+rVV10 single point on a slab in our DFT code, with a search for lower electronic states, 2 runs (87 to 90 atoms): 126 to 353 s each on 16 vCPUs (AMD EPYC, Intel Xeon).", "optB88-vdW single point on a slab in our DFT code, with a search for lower electronic states, 2 runs (87 to 90 atoms): 36 to 46 s each on 16 vCPUs (AMD EPYC).", "RPBE single point on a slab in our DFT code, with a search for lower electronic states, 2 runs (87 to 90 atoms): 31 to 54 s each on 16 vCPUs (AMD EPYC).", "searches for saddles and their ends with a learned potential, and not DFT (90 atoms): 6 s on one shared H100.", "rev-vdW-DF2 force constants of an adsorbate by finite differences in our DFT code (90 atoms): 559 s on 16 vCPUs (Intel Xeon)."]}